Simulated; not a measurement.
{"formula": "Fe3Co3Ga2", "space_group": "Pmmm", "property": "plasma frequency and Fermi velocity", "method": {"name": "r²SCAN", "program": "The DFT code and BoltzTraP2 26.3.1", "known_error": "In our tests on 28 metals, its plasma frequencies missed the measured ones by 13% in the median and were mostly too high, most of all in the magnets Fe and FeSn, at 1.7 and 2.6 times the measured."}, "notes": ["BoltzTraP2 interpolated the bands from 918 irreducible k-points. The sums over the Fermi surface are at 300 K, without spin–orbit coupling. The plasma frequency is Drude's, unscreened. All electrons are taken to have one mean free path λ, which isn't calculated. Correlations that make electrons heavier are left out.", "These are the figures of the magnetic order that is given, and can change much with that order.", "The remaining notes are on the crystal's structure and ground state.", "r²SCAN puts the magnetic metals Cr, Fe and Co too low in energy beside many of their compounds, so one that has been made can seem unstable, most of all where that element is among its competing phases.", "r²SCAN can give a metal moments that are too large, or that the real one lacks, and can choose the wrong order."], "structure": {"cell": {"a": 3.953, "b": 3.998, "c": 5.942}, "sites": [["Fe", "1a", 0, 0, 0], ["Fe", "2s", 0.5, 0, 0.2529], ["Co", "1c", 0, 0, 0.5], ["Co", "1f", 0.5, 0.5, 0], ["Co", "1h", 0.5, 0.5, 0.5], ["Ga", "2r", 0, 0.5, 0.2575]], "relaxed_in": "r²SCAN", "starting_structure": "a calculated one from the Alexandria database"}, "values": {"plasma_frequency_eV": 4.82, "rms_fermi_velocity_1e5_m_per_s": 5.41, "resistivity_times_mean_free_path_1e-16_ohm_m2": 13.7, "lowest_plasma_frequency_eV": 4.5, "highest_plasma_frequency_eV": 5.02, "resistivity_times_mean_free_path_along_best_axis_1e-16_ohm_m2": 12.6, "resistivity_times_mean_free_path_along_worst_axis_1e-16_ohm_m2": 16.4, "spin_polarisation_of_current_percent": 81}, "ground_state": {"method": "r²SCAN", "program": "dft", "energy_above_hull_meV_per_atom": 61, "magnetic_order": "ferromagnetic"}, "notes_on_the_results": {"notes": ["The plasma frequency is 5.02 eV along a, 4.93 along b and 4.50 along c, with a root mean square of 4.82.", "The resistivity times λ is 12.6 × 10⁻¹⁶ Ω m² along b, 12.8 along a and 16.4 along c, with a harmonic mean of 13.7.", "The mean plasma frequency is 4.58 eV for the majority spin and 1.50 eV for the minority spin, which add in squares. In these sums the two spins have 0.16 and 0.20 states per eV and atom, with root-mean-square velocities of 7.78 and 2.25 × 10⁵ m/s. With one relaxation time, the current's spin polarisation is 81%, in favour of the majority spin."]}, "run_times": {"this_property": ["r²SCAN single point with band energies, 6 runs (8 atoms, 972 k-points, spin-polarised): from 21 s (bands at 140 k-points) to 31 s (bands at 459 k-points) on 16 vCPUs (AMD EPYC), summing to 2.5 min.", "BoltzTraP2, band interpolation and Boltzmann transport, 3 runs (8 atoms, 14 bands): from 21 s (354 irreducible k-points) to 34 s (918 irreducible k-points) on 4 vCPUs (AMD EPYC), summing to 78 s.", "Together these used 45 vCPU-minutes."]}}